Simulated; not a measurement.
{"material": "amorphous Ta₀.₆La₀.₄O₁.₈N₀.₂ on Si", "family": "amorphous insulators on silicon, germanium and other cubic channels", "design": {"channel": "Si", "host": "Ta", "guest": "La", "share": 0.4, "nitrogen": 0.1}, "what": "one periodic stack of amorphous Ta₀.₆La₀.₄O₁.₈N₀.₂ and Si(001), with two interfaces", "formula": "La14Ta21N9O76Si88", "method": "A stack is periodic, with two abrupt interfaces on Si(001), and has no native oxide, interlayer, hydrogen or fixed charge. The insulator has just enough extra anions to take the electrons of the faces' cut bonds. The insulator was melted and quenched between the faces by the learned potential PET-MAD, with every mass set to 25 u, under restraints that keep the channel whole, its back bonds free of anions, the anions apart and the film unpolarised. Then r²SCAN relaxed it for up to about eight steps at one k-point, with the channel's inner planes held, and lined up the two sides by the potentials at their atoms. The insulator's edges are medians over 6 cells of the glass alone, which PET-MAD quenched and r²SCAN relaxed. They are from PBE0 with 1/ε∞ of exact exchange, in one snapshot of PET-MAD's zero-point and 300 K vibrations. The channel's edges are HSE06's at r²SCAN's lattice, with the valence edge raised as spin–orbit coupling raises r²SCAN's. The code is our DFT code, but for the channel's lattice and spin–orbit shift and the glass's ε∞, which are VASP's.", "check_against_measurements": {"summary": "This method failed its check, against internal photoemission from one group on 12 channels and photoemission from seven groups on silicon. Between channels, a change in the insulator's conduction edge over the channel's valence edge was 0.68 eV off (root mean square), where 0.5 was allowed and predicting no change gives 0.70. A change of insulator was 0.69 eV off for electrons, against 0.64, and 0.87 for holes, against 0.92. Without silica, both were about twice as far off as predicting no change. Against internal photoemission, the conduction edges of insulators other than silica lay 0.5 eV too low on silicon, on average, and 0.5 eV too high on germanium. Barriers for holes were 0.7 eV too high on average, and Al₂O₃'s and HfO₂'s on silicon 0.9 to 2.3 eV too high. Nine of the alloy channels weren't compared, SiGe among them. The channel's gap, which the barrier for electrons subtracts, is unchecked, as are the density, the permittivity and the bonds.", "properties": {}}, "caveats": ["The potential feels no long-range field, and it sets where the ions near the interface end up, and so the interface's dipole. Melting eight pairs again in r²SCAN moved their mean barriers by up to 0.7 eV, and the standard errors leave that out.", "A stack has a gap if r²SCAN gives it over 0.3 eV at its one k-point. The others are averaged in, and the mean is unsound if they are the majority.", "By our own rule, a cell is partly crystallised if its cations' strongest Bragg peak is over half a perfect crystal's. Glassy ones have 0.15 to 0.4 of it, and some lie between.", "The hybrid's gaps of these glasses can miss those of real films by about 2 eV either way. Silica's is 9.9 eV against a measured 8.9 (Afanas'ev and Stesmans, 2000)."], "against_photoemission": "This very pair wasn't compared. In the check's Ta₂O₅ on Si, the barrier for holes is 0.53 eV above one group's measured value. Nitrogen moves the valence edge, and this design may miss by another amount.", "this_stack": {"electron_barrier_ev": 0.764, "hole_barrier_ev": 3.132, "r2scan_gap_at_one_k_point_ev": 0.999}, "mean_of_all_stacks": {"electron_barrier_ev": 1.221, "hole_barrier_ev": 2.673, "percent_with_a_gap": 100.0}, "partly_crystallised": false, "strongest_bragg_peak_of_the_cations": 0.264, "mean_atom_of_the_channel_faces": {"bonds_to_insulator_anions": 2.0, "bonds_to_insulator_cations": 0.0, "bonds_along_the_face": 0.0, "share_with_under_four_bonds": 0.0}, "largest_force_left_ev_angstrom": 0.059, "quench_ps": 13.8, "structure_from_learned_potential": {"lattice_angstrom": [[10.88, 0.0, 0.0], [0.0, 10.88, 0.0], [0.0, 0.0, 31.341]], "sites_fractional": [["Si", 0.9968, 0.9955, 0.4275], ["Si", 0.19, 0.2111, 0.4434], ["Si", 0.996, 0.4965, 0.4227], ["Si", 0.1974, 0.6978, 0.4398], ["Si", 0.4932, 0.0047, 0.4417], ["Si", 0.8062, 0.2865, 0.4389], ["Si", 0.4939, 0.4961, 0.4288], ["Si", 0.7896, 0.793, 0.4446], ["Si", 0.1244, 0.3599, 0.3888], ["Si", 0.3607, 0.1244, 0.3981], ["Si", 0.1235, 0.8591, 0.3916], ["Si", 0.3616, 0.6241, 0.3922], ["Si", 0.6364, 0.3725, 0.3938], ["Si", 0.8752, 0.1314, 0.3895], ["Si", 0.6303, 0.8828, 0.3982], ["Si", 0.8661, 0.6388, 0.3919], ["Si", 0.9983, 0.2473, 0.3445], ["Si", 0.2496, 0.995, 0.3499], ["Si", 0.9967, 0.7482, 0.3461], ["Si", 0.2482, 0.4952, 0.3471], ["Si", 0.4981, 0.2461, 0.3516], ["Si", 0.7461, 0.0015, 0.3489], ["Si", 0.4993, 0.7538, 0.3516], ["Si", 0.7495, 0.5026, 0.3482], ["Si", 0.125, 0.125, 0.3037], ["Si", 0.375, 0.375, 0.3037], ["Si", 0.125, 0.625, 0.3037], ["Si", 0.375, 0.875, 0.3037], ["Si", 0.625, 0.125, 0.3037], ["Si", 0.875, 0.375, 0.3037], ["Si", 0.625, 0.625, 0.3037], ["Si", 0.875, 0.875, 0.3037], ["Si", 0.0, 0.0, 0.2604], ["Si", 0.25, 0.25, 0.2604], ["Si", 0.0, 0.5, 0.2604], ["Si", 0.25, 0.75, 0.2604], ["Si", 0.5, 0.0, 0.2604], ["Si", 0.75, 0.25, 0.2604], ["Si", 0.5, 0.5, 0.2604], ["Si", 0.75, 0.75, 0.2604], ["Si", 0.125, 0.375, 0.217], ["Si", 0.375, 0.125, 0.217], ["Si", 0.125, 0.875, 0.217], ["Si", 0.375, 0.625, 0.217], ["Si", 0.625, 0.375, 0.217], ["Si", 0.875, 0.125, 0.217], ["Si", 0.625, 0.875, 0.217], ["Si", 0.875, 0.625, 0.217], ["Si", 0.0, 0.25, 0.1736], ["Si", 0.25, 0.0, 0.1736], ["Si", 0.0, 0.75, 0.1736], ["Si", 0.25, 0.5, 0.1736], ["Si", 0.5, 0.25, 0.1736], ["Si", 0.75, 0.0, 0.1736], ["Si", 0.5, 0.75, 0.1736], ["Si", 0.75, 0.5, 0.1736], ["Si", 0.125, 0.125, 0.1302], ["Si", 0.375, 0.375, 0.1302], ["Si", 0.125, 0.625, 0.1302], ["Si", 0.375, 0.875, 0.1302], ["Si", 0.625, 0.125, 0.1302], ["Si", 0.875, 0.375, 0.1302], ["Si", 0.625, 0.625, 0.1302], ["Si", 0.875, 0.875, 0.1302], ["Si", 0.9893, 0.0068, 0.0888], ["Si", 0.2482, 0.2546, 0.0852], ["Si", 0.9997, 0.4975, 0.0875], ["Si", 0.2474, 0.7554, 0.0867], ["Si", 0.4988, 0.0008, 0.0848], ["Si", 0.7405, 0.2617, 0.0869], ["Si", 0.4921, 0.5049, 0.0884], ["Si", 0.7452, 0.7566, 0.0844], ["Si", 0.1224, 0.3821, 0.0405], ["Si", 0.3685, 0.1233, 0.0424], ["Si", 0.1057, 0.8759, 0.0472], ["Si", 0.3779, 0.6316, 0.0437], ["Si", 0.605, 0.3812, 0.0431], ["Si", 0.8642, 0.134, 0.046], ["Si", 0.6235, 0.8858, 0.0365], ["Si", 0.868, 0.6151, 0.0463], ["Si", 0.0119, 0.2283, 0.0032], ["Si", 0.2164, 0.0087, 0.0042], ["Si", 0.0017, 0.73, 0.005], ["Si", 0.2192, 0.5436, 0.0014], ["Si", 0.496, 0.2445, 0.997], ["Si", 0.7225, 0.0527, 0.9961], ["Si", 0.5224, 0.7301, 0.996], ["Si", 0.7233, 0.5153, 0.0022], ["O", 0.4556, 0.3944, 0.7585], ["Ta", 0.8445, 0.7155, 0.549], ["Ta", 0.6617, 0.1051, 0.6777], ["O", 0.0613, 0.9971, 0.7397], ["Ta", 0.7889, 0.2118, 0.5469], ["O", 0.961, 0.5974, 0.5433], ["O", 0.1045, 0.4199, 0.7871], ["O", 0.912, 0.7812, 0.9644], ["O", 0.7182, 0.4638, 0.839], ["O", 0.9032, 0.1679, 0.8046], ["O", 0.3729, 0.8972, 0.5841], ["Ta", 0.2842, 0.4752, 0.6145], ["O", 0.2706, 0.8716, 0.7805], ["O", 0.743, 0.7201, 0.8219], ["Ta", 0.7336, 0.4233, 0.8994], ["La", 0.6946, 0.2341, 0.8059], ["La", 0.5973, 0.4423, 0.6036], ["O", 0.1381, 0.1754, 0.6548], ["O", 0.2181, 0.5735, 0.5691], ["Ta", 0.7661, 0.8882, 0.8366], ["O", 0.237, 0.4868, 0.6726], ["O", 0.3825, 0.3403, 0.5969], ["O", 0.7678, 0.0406, 0.7251], ["N", 0.2534, 0.9581, 0.9557], ["N", 0.6938, 0.6331, 0.5699], ["La", 0.4409, 0.2823, 0.5126], ["O", 0.8347, 0.3891, 0.7746], ["O", 0.2887, 0.5135, 0.9544], ["O", 0.0552, 0.1342, 0.8881], ["O", 0.8757, 0.3491, 0.5641], ["O", 0.1238, 0.9562, 0.603], ["O", 0.4126, 0.7904, 0.6997], ["O", 0.4238, 0.9, 0.4713], ["Ta", 0.1454, 0.1469, 0.7139], ["N", 0.8498, 0.7862, 0.6142], ["N", 0.8803, 0.0933, 0.5796], ["O", 0.2101, 0.2764, 0.4898], ["O", 0.4773, 0.1775, 0.8133], ["O", 0.5322, 0.4823, 0.5338], ["O", 0.7136, 0.8287, 0.8962], ["Ta", 0.4498, 0.0288, 0.8447], ["O", 0.4878, 0.148, 0.6674], ["Ta", 0.5941, 0.639, 0.516], ["La", 0.0719, 0.0061, 0.8232], ["La", 0.086, 0.558, 0.7236], ["N", 0.0066, 0.2652, 0.7155], ["O", 0.5153, 0.4027, 0.6757], ["O", 0.4786, 0.7536, 0.5345], ["O", 0.879, 0.9052, 0.7887], ["Ta", 0.3894, 0.4605, 0.9094], ["O", 0.1391, 0.1808, 0.7817], ["O", 0.6382, 0.9955, 0.8249], ["O", 0.8976, 0.9021, 0.4527], ["Ta", 0.2686, 0.856, 0.7205], ["O", 0.422, 0.305, 0.9563], ["O", 0.8573, 0.7718, 0.709], ["O", 0.972, 0.8502, 0.5491], ["La", 0.1928, 0.7811, 0.5545], ["O", 0.1301, 0.3709, 0.5972], ["O", 0.9247, 0.5357, 0.6636], ["O", 0.0899, 0.0959, 0.4529], ["O", 0.4346, 0.8439, 0.8422], ["Ta", 0.9013, 0.936, 0.723], ["O", 0.6633, 0.5851, 0.7499], ["La", 0.0812, 0.4288, 0.5289], ["Ta", 0.8234, 0.6757, 0.6601], ["O", 0.6494, 0.9566, 0.6513], ["O", 0.6104, 0.1493, 0.9849], ["O", 0.5759, 0.5941, 0.4569], ["O", 0.0968, 0.5789, 0.4522], ["O", 0.4444, 0.7502, 0.9534], ["O", 0.2209, 0.7511, 0.4867], ["O", 0.2981, 0.2367, 0.7242], ["Ta", 0.7802, 0.5695, 0.7908], ["O", 0.2636, 0.0075, 0.6927], ["O", 0.3564, 0.5984, 0.8713], ["O", 0.6576, 0.6354, 0.6605], ["O", 0.3711, 0.0969, 0.5447], ["O", 0.9372, 0.9763, 0.6656], ["O", 0.9099, 0.3979, 0.453], ["Ta", 0.4682, 0.2811, 0.7121], ["O", 0.3084, 0.344, 0.8786], ["O", 0.6124, 0.2062, 0.7329], ["N", 0.1212, 0.6531, 0.9842], ["N", 0.6583, 0.6501, 0.9781], ["La", 0.2486, 0.7638, 0.9301], ["O", 0.6311, 0.2474, 0.5641], ["Ta", 0.8916, 0.1383, 0.9101], ["O", 0.1736, 0.7775, 0.8525], ["La", 0.9656, 0.2985, 0.6367], ["O", 0.7613, 0.4295, 0.961], ["O", 0.4125, 0.4011, 0.4558], ["O", 0.1396, 0.7561, 0.7059], ["La", 0.3064, 0.0935, 0.615], ["O", 0.8785, 0.9863, 0.8697], ["La", 0.2649, 0.1466, 0.9211], ["Ta", 0.9522, 0.9474, 0.6019], ["O", 0.1264, 0.1327, 0.9933], ["O", 0.2782, 0.0617, 0.8481], ["O", 0.7876, 0.22, 0.486], ["La", 0.2966, 0.3181, 0.8024], ["O", 0.951, 0.2441, 0.9559], ["O", 0.804, 0.0388, 0.9521], ["O", 0.9323, 0.6158, 0.772], ["O", 0.4259, 0.5824, 0.6221], ["La", 0.5554, 0.7927, 0.6122], ["Ta", 0.7733, 0.7189, 0.9353], ["Ta", 0.3136, 0.7307, 0.8239], ["O", 0.7494, 0.2237, 0.6499], ["La", 0.4773, 0.5877, 0.7139], ["O", 0.3138, 0.6273, 0.7757], ["Ta", 0.4658, 0.9537, 0.5297], ["Ta", 0.9851, 0.2961, 0.7745], ["N", 0.7536, 0.7363, 0.4947], ["O", 0.5393, 0.088, 0.4835], ["O", 0.4736, 0.073, 0.8985], ["O", 0.8235, 0.5862, 0.903], ["O", 0.562, 0.4434, 0.904], ["O", 0.6108, 0.9501, 0.5579], ["N", 0.7816, 0.2579, 0.8865]]}, "structure_after_r2scan": {"lattice_angstrom": [[10.88, 0.0, 0.0], [0.0, 10.88, 0.0], [0.0, 0.0, 31.341]], "sites_fractional": [["Si", 0.0021, 0.9965, 0.4253], ["Si", 0.1958, 0.2113, 0.4415], ["Si", 0.0011, 0.4975, 0.4207], ["Si", 0.2026, 0.6994, 0.4376], ["Si", 0.4987, 0.0024, 0.4399], ["Si", 0.8121, 0.2866, 0.4377], ["Si", 0.5, 0.4946, 0.4283], ["Si", 0.7976, 0.7926, 0.4421], ["Si", 0.1288, 0.3598, 0.3878], ["Si", 0.3647, 0.1234, 0.3978], ["Si", 0.1275, 0.8588, 0.3903], ["Si", 0.3664, 0.6229, 0.3921], ["Si", 0.6409, 0.3711, 0.3934], ["Si", 0.8785, 0.1324, 0.3885], ["Si", 0.635, 0.8827, 0.3975], ["Si", 0.8699, 0.639, 0.3907], ["Si", 0.0004, 0.2491, 0.3438], ["Si", 0.2516, 0.9962, 0.3492], ["Si", 0.9987, 0.7493, 0.3452], ["Si", 0.2507, 0.4969, 0.3467], ["Si", 0.5003, 0.2466, 0.3512], ["Si", 0.7482, 0.0026, 0.3481], ["Si", 0.5012, 0.7541, 0.3511], ["Si", 0.7512, 0.5028, 0.3477], ["Si", 0.125, 0.125, 0.3037], ["Si", 0.375, 0.375, 0.3037], ["Si", 0.125, 0.625, 0.3037], ["Si", 0.375, 0.875, 0.3037], ["Si", 0.625, 0.125, 0.3037], ["Si", 0.875, 0.375, 0.3037], ["Si", 0.625, 0.625, 0.3037], ["Si", 0.875, 0.875, 0.3037], ["Si", 0.0, 0.0, 0.2604], ["Si", 0.25, 0.25, 0.2604], ["Si", 0.0, 0.5, 0.2604], ["Si", 0.25, 0.75, 0.2604], ["Si", 0.5, 0.0, 0.2604], ["Si", 0.75, 0.25, 0.2604], ["Si", 0.5, 0.5, 0.2604], ["Si", 0.75, 0.75, 0.2604], ["Si", 0.125, 0.375, 0.217], ["Si", 0.375, 0.125, 0.217], ["Si", 0.125, 0.875, 0.217], ["Si", 0.375, 0.625, 0.217], ["Si", 0.625, 0.375, 0.217], ["Si", 0.875, 0.125, 0.217], ["Si", 0.625, 0.875, 0.217], ["Si", 0.875, 0.625, 0.217], ["Si", 0.0, 0.25, 0.1736], ["Si", 0.25, 0.0, 0.1736], ["Si", 0.0, 0.75, 0.1736], ["Si", 0.25, 0.5, 0.1736], ["Si", 0.5, 0.25, 0.1736], ["Si", 0.75, 0.0, 0.1736], ["Si", 0.5, 0.75, 0.1736], ["Si", 0.75, 0.5, 0.1736], ["Si", 0.125, 0.125, 0.1302], ["Si", 0.375, 0.375, 0.1302], ["Si", 0.125, 0.625, 0.1302], ["Si", 0.375, 0.875, 0.1302], ["Si", 0.625, 0.125, 0.1302], ["Si", 0.875, 0.375, 0.1302], ["Si", 0.625, 0.625, 0.1302], ["Si", 0.875, 0.875, 0.1302], ["Si", 0.9935, 0.0027, 0.0881], ["Si", 0.2522, 0.2507, 0.0848], ["Si", 0.0039, 0.4945, 0.087], ["Si", 0.2513, 0.752, 0.0862], ["Si", 0.5029, 0.9979, 0.0842], ["Si", 0.7449, 0.2578, 0.0866], ["Si", 0.4949, 0.5023, 0.0881], ["Si", 0.7492, 0.7525, 0.0838], ["Si", 0.1292, 0.3793, 0.0395], ["Si", 0.3733, 0.1194, 0.0411], ["Si", 0.1107, 0.8715, 0.0459], ["Si", 0.3837, 0.6294, 0.0424], ["Si", 0.609, 0.3773, 0.0431], ["Si", 0.8711, 0.1318, 0.045], ["Si", 0.63, 0.8821, 0.0354], ["Si", 0.8741, 0.6117, 0.0447], ["Si", 0.0208, 0.2247, 0.0022], ["Si", 0.2219, 0.0038, 0.0027], ["Si", 0.0116, 0.7234, 0.003], ["Si", 0.2299, 0.5382, 0.9997], ["Si", 0.5054, 0.2395, 0.996], ["Si", 0.7316, 0.0492, 0.9952], ["Si", 0.5305, 0.7258, 0.9942], ["Si", 0.7291, 0.5075, 0.0012], ["O", 0.457, 0.3899, 0.7548], ["Ta", 0.8604, 0.716, 0.5468], ["Ta", 0.6741, 0.0965, 0.6766], ["O", 0.0704, 0.9878, 0.7375], ["Ta", 0.8009, 0.2078, 0.5464], ["O", 0.9898, 0.6095, 0.5406], ["O", 0.1285, 0.4063, 0.7866], ["O", 0.9266, 0.7757, 0.9612], ["O", 0.742, 0.4532, 0.8378], ["O", 0.9235, 0.1564, 0.8025], ["O", 0.3815, 0.8834, 0.5811], ["Ta", 0.3023, 0.4676, 0.6114], ["O", 0.2816, 0.8729, 0.7796], ["O", 0.7669, 0.7084, 0.8208], ["Ta", 0.7463, 0.4131, 0.8987], ["La", 0.718, 0.2228, 0.8045], ["La", 0.6178, 0.4366, 0.6013], ["O", 0.1517, 0.1588, 0.6527], ["O", 0.2376, 0.5631, 0.5651], ["Ta", 0.7829, 0.877, 0.8368], ["O", 0.2596, 0.4798, 0.6702], ["O", 0.3985, 0.3346, 0.5928], ["O", 0.7748, 0.0343, 0.726], ["N", 0.2577, 0.9521, 0.9538], ["N", 0.7114, 0.6308, 0.5678], ["La", 0.4532, 0.2749, 0.512], ["O", 0.8551, 0.3772, 0.7725], ["O", 0.3013, 0.5095, 0.9522], ["O", 0.07, 0.1253, 0.8868], ["O", 0.8798, 0.3489, 0.5644], ["O", 0.1338, 0.9434, 0.6023], ["O", 0.4287, 0.7781, 0.6951], ["O", 0.4313, 0.8956, 0.4692], ["Ta", 0.1612, 0.1318, 0.7121], ["N", 0.8714, 0.7769, 0.6134], ["N", 0.8999, 0.0965, 0.5803], ["O", 0.2155, 0.2756, 0.4883], ["O", 0.5035, 0.1718, 0.8149], ["O", 0.5579, 0.4717, 0.5307], ["O", 0.7252, 0.8165, 0.8949], ["Ta", 0.47, 0.021, 0.8449], ["O", 0.5012, 0.1404, 0.6648], ["Ta", 0.6113, 0.6315, 0.5136], ["La", 0.0881, 0.9947, 0.8224], ["La", 0.112, 0.545, 0.7227], ["N", 0.0294, 0.2599, 0.714], ["O", 0.531, 0.3954, 0.6726], ["O", 0.4955, 0.7449, 0.5317], ["O", 0.8934, 0.8963, 0.7876], ["Ta", 0.4014, 0.4551, 0.9071], ["O", 0.1558, 0.1657, 0.7796], ["O", 0.6553, 0.9837, 0.8243], ["O", 0.9027, 0.9032, 0.4504], ["Ta", 0.2852, 0.8362, 0.7202], ["O", 0.4338, 0.2988, 0.9542], ["O", 0.8649, 0.7669, 0.7078], ["O", 0.9713, 0.8599, 0.5463], ["La", 0.1887, 0.7691, 0.5526], ["O", 0.1435, 0.3658, 0.5959], ["O", 0.9465, 0.5295, 0.663], ["O", 0.095, 0.0964, 0.4506], ["O", 0.4507, 0.8368, 0.8388], ["Ta", 0.9088, 0.9294, 0.7233], ["O", 0.6821, 0.572, 0.7488], ["La", 0.092, 0.4243, 0.5281], ["Ta", 0.8421, 0.6666, 0.6594], ["O", 0.6622, 0.9485, 0.6497], ["O", 0.6203, 0.146, 0.983], ["O", 0.5845, 0.596, 0.4541], ["O", 0.1032, 0.5802, 0.4493], ["O", 0.4571, 0.7465, 0.9504], ["O", 0.2233, 0.7549, 0.4846], ["O", 0.3143, 0.2174, 0.722], ["Ta", 0.8003, 0.5585, 0.7894], ["O", 0.2759, 0.988, 0.6923], ["O", 0.3685, 0.5919, 0.8673], ["O", 0.6767, 0.623, 0.6576], ["O", 0.3804, 0.0882, 0.5439], ["O", 0.9414, 0.9757, 0.6652], ["O", 0.9143, 0.3997, 0.451], ["Ta", 0.4804, 0.2749, 0.7095], ["O", 0.3184, 0.3388, 0.8772], ["O", 0.6216, 0.2011, 0.7316], ["N", 0.1304, 0.6455, 0.9817], ["N", 0.6653, 0.6425, 0.9767], ["La", 0.2591, 0.7574, 0.9292], ["O", 0.6427, 0.2383, 0.5633], ["Ta", 0.9069, 0.1295, 0.9098], ["O", 0.1888, 0.7776, 0.8509], ["La", 0.98, 0.2882, 0.6362], ["O", 0.7644, 0.4174, 0.9603], ["O", 0.4208, 0.4013, 0.457], ["O", 0.1532, 0.7451, 0.7026], ["La", 0.3204, 0.0755, 0.6145], ["O", 0.8959, 0.9732, 0.8694], ["La", 0.2809, 0.1391, 0.9205], ["Ta", 0.9629, 0.9456, 0.6025], ["O", 0.1343, 0.1286, 0.9907], ["O", 0.2997, 0.0639, 0.8456], ["O", 0.7986, 0.2209, 0.4853], ["La", 0.3165, 0.2908, 0.8026], ["O", 0.9612, 0.2397, 0.9542], ["O", 0.8137, 0.0322, 0.951], ["O", 0.9519, 0.6026, 0.7692], ["O", 0.4444, 0.5758, 0.6181], ["La", 0.5675, 0.7833, 0.6101], ["Ta", 0.7848, 0.7101, 0.9352], ["Ta", 0.3265, 0.7282, 0.8215], ["O", 0.7629, 0.2149, 0.6493], ["La", 0.4973, 0.5793, 0.7112], ["O", 0.3239, 0.6416, 0.7682], ["Ta", 0.4741, 0.944, 0.5279], ["Ta", 0.0068, 0.2863, 0.7733], ["N", 0.7683, 0.7311, 0.4922], ["O", 0.5481, 0.0835, 0.4817], ["O", 0.4893, 0.0588, 0.8992], ["O", 0.8365, 0.5752, 0.9043], ["O", 0.5732, 0.4342, 0.8994], ["O", 0.6209, 0.9427, 0.5553], ["N", 0.7977, 0.2481, 0.8847]]}, "definitions": "The barrier for holes is the channel's valence edge less the insulator's, and that for electrons is the insulator's conduction edge less the channel's. By our own rule, the glass's valence edge passes over one filled level for every 20 anions, which in oxides usually puts it 0.2 to 0.7 eV under the highest, and with nitrogen can put it further. Its conduction edge passes over up to as many empty levels that are spread over fewer than ten atoms.", "run_times": ["r²SCAN and HSE06 on the channel's crystal in our DFT code (8 atoms): 26 s on 16 vCPUs (Intel Xeon).", "melt, quench and vibrations of the glass with PET-MAD, 6 runs (96 atoms): 1,421 to 2,317 s each on 4 vCPUs (AMD EPYC).", "r²SCAN relaxation of the glass in our DFT code, 6 runs (96 atoms): 282 to 469 s each on 16 vCPUs (AMD EPYC, Intel Xeon).", "levels of the glass in our DFT code, once with HSE06 and twice with dielectric-dependent PBE0, 6 runs (96 atoms): 213 to 388 s each on 16 vCPUs (AMD EPYC).", "melt and quench of the insulator on the channel with PET-MAD, 10 runs (208 atoms): 756 to 1,163 s each on 16 vCPUs (AMD EPYC).", "r²SCAN relaxation of the stack in our DFT code, 10 runs (208 atoms): 144 to 258 s each on 16 vCPUs (AMD EPYC, Intel Xeon)."]}